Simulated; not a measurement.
{"material": "amorphous SiO₂/largely crystalline HfO₂ with an oxide layer of 75% Nb and 25% Lu", "family": "dipole layers between amorphous silica and largely crystalline hafnia", "design": {"dopant": "Lu", "codopant": "Nb", "share": 75}, "added_cations_1e14_per_cm2": {"Lu": 1.81, "Nb": 5.44}, "method": "Learned potentials made this structure. NEP89 quenched the two films, and PET-MAD relaxed them, and then, with every mass set to 25 u, melted the middle of the stack at 5000 K, held it at 3200 K for 4.5 ps, cooled it to 1400 K in 9 ps and then to 100 K, and relaxed it. r²SCAN at 500 eV (PAW, Γ point, dipole correction) then relaxed it for up to 12 steps, towards 0.12 eV/Å. Atoms tagged 0 stayed where the potentials put them, and those tagged 2 moved as one body. The undoped stacks' and crystalline oxides' values were calculated beforehand in the DFT code, with the same PAW files. A threshold shift is the vacuum step of a blank, which is the same stack with a layer of HfO₂, less this stack's.", "check_against_measurements": "This method missed its check: for six elements, differences between mean shifts were 0.32 V off, where 0.25 was allowed and predicting no change gives 0.44. That supports a large change's direction, and not its size. The other quantities are unchecked. No measured shift was compared for Lu. No measured shift was compared for Nb.", "limits": "There is no silicon channel, gate metal or fixed charge, and the layer was put at the interface by hand. The potentials have no explicit long-range electrostatics. PET-MAD's energies favour large dipoles more than r²SCAN's do, so it probably exaggerates differences between layers. The slab's free faces can set its gap. The melt's height is fixed by an assumed volume for each oxide, which the added thickness mostly repeats.", "note": "This is one small glass. Its step scatters from glass to glass by 0.6 to 1.2 V, depending on the layer, so only the mean of many is a prediction. A state's shares are as the DFT code divides it among the atoms, and another division would give other shares.", "zero_of_the_shifts": "The blank only adds HfO₂ to HfO₂, which should shift nothing, yet its vacuum step lies 0.26 ± 0.05 V from that of the stack with no layer, for an unknown cause. So the zero of these shifts is unsure by about that much, and those from the blank were mostly more negative than the measured ones. This layer's mean shift is negative from the blank and positive from the stack with no layer, so the calculation doesn't show which way it moves a threshold.", "threshold_shift_of_all_cells_V": {"mean": -0.07, "standard_error": 0.066, "cells": 128, "mean_from_the_stack_with_no_layer": 0.194}, "r2SCAN": {"vacuum_step_hafnia_less_silica_eV": -1.785, "slab_gap_eV": 3.409, "highest_filled_state_shares": {"O": 0.96, "Si": 0.03, "Hf": 0.01, "Nb": 0.01, "Lu": 0.0}, "lowest_empty_state_shares": {"O": 0.32, "Si": 0.0, "Hf": 0.08, "Nb": 0.6, "Lu": 0.0}, "threshold_shift_V": 0.177, "largest_force_left_eV_per_angstrom": 0.183, "dopants": {"Lu": {"effective_coordination_number": 5.48, "oxygen_bond_angstrom": 2.208, "share_of_its_oxygens_on_Si": 0.45, "share_of_its_oxygens_on_Hf": 0.45}, "Nb": {"effective_coordination_number": 4.57, "oxygen_bond_angstrom": 1.921, "share_of_its_oxygens_on_Si": 0.11, "share_of_its_oxygens_on_Hf": 0.79}}, "Si_O_Si_bridges": 43, "oxygens_on_one_Si": 10, "O_O_bonds": 0}, "structure_from_the_learned_potentials": {"cell_angstrom": [10.5, 10.5, 29.0], "elements": "O O O Si O Si O Si O O O Si Si O Si O Si O O Si O O O Si Si O O O Si Si O Si O Si O Si O Si O Si O O Si O Si O O O O Si O O O O O O O O O O Si O Si O Si O O O O O Si O Hf Hf O Hf O O O O O O Hf O Hf Hf O Hf O Hf O O O O O Hf Hf Hf O O Hf O Hf O O O O Hf Hf O O O Hf O O O Hf O O Hf O O O Hf O O O O O O Hf O Hf O O O Hf O O Hf O O Hf O Nb O O Lu O Lu O O O O O O O O O Nb O O O Nb Nb O O Nb Nb O", "tags": "11101001101000111110100100000011100101010110010010110101001111001000111022211212212212111122111211121212112121212212112221222121211121221212122111111111111111111111111111", "positions_angstrom": [[2.366, 6.139, 9.716], [5.012, 1.851, 11.985], [4.649, 0.464, 9.648], [3.048, 6.274, 8.243], [5.769, 5.9, 9.692], [3.704, 4.766, 5.778], [3.866, 1.414, 7.288], [5.077, 0.461, 11.228], [10.121, 9.66, 12.275], [5.513, 8.206, 5.163], [6.571, 5.12, 12.338], [8.765, 9.824, 6.096], [5.03, 0.634, 8.105], [2.208, 0.648, 5.339], [2.498, 9.594, 11.566], [6.486, 10.149, 11.468], [5.641, 7.238, 8.758], [2.352, 7.987, 11.742], [8.408, 1.598, 9.653], [8.962, 6.721, 6.287], [4.094, 5.035, 11.517], [8.94, 5.704, 7.566], [10.147, 10.12, 5.251], [1.547, 6.82, 10.967], [7.987, 1.631, 8.082], [7.657, 6.452, 5.316], [0.04, 3.918, 8.724], [5.44, 9.821, 7.213], [5.764, 9.775, 5.606], [8.961, 4.293, 8.363], [4.06, 9.853, 11.85], [6.703, 8.608, 11.046], [0.921, 1.467, 8.967], [3.611, 1.467, 5.688], [2.461, 5.691, 5.175], [6.292, 2.954, 16.732], [8.666, 0.412, 7.285], [8.642, 2.812, 10.712], [1.766, 6.825, 7.421], [0.881, 10.334, 8.937], [6.324, 6.992, 7.36], [8.247, 4.175, 9.84], [2.598, 4.362, 11.675], [6.371, 1.542, 8.155], [6.106, 6.777, 5.755], [3.186, 8.16, 14.697], [8.414, 3.063, 7.433], [5.112, 5.533, 5.352], [2.033, 9.899, 10.029], [1.471, 6.856, 5.812], [6.3, 8.494, 9.489], [8.255, 8.245, 11.188], [4.819, 0.511, 5.011], [7.811, 3.988, 16.777], [8.879, 8.308, 6.692], [2.569, 3.578, 13.104], [3.632, 4.993, 7.398], [3.628, 3.132, 5.365], [1.869, 0.034, 12.752], [10.248, 2.779, 11.024], [9.766, 8.817, 10.961], [5.799, 7.404, 11.798], [1.202, 9.896, 5.758], [1.726, 8.403, 5.278], [5.556, 5.749, 11.294], [1.096, 9.805, 7.362], [4.09, 7.516, 8.441], [7.354, 10.024, 5.279], [7.918, 2.609, 12.126], [2.179, 3.416, 10.402], [0.773, 2.885, 9.758], [10.402, 6.494, 5.545], [4.084, 9.365, 23.555], [9.34, 9.36, 23.567], [5.23, 0.612, 23.989], [5.642, 7.85, 18.202], [1.74, 5.675, 18.468], [0.304, 2.36, 22.17], [9.852, 3.886, 14.098], [5.556, 5.864, 22.17], [5.226, 4.115, 23.984], [4.358, 6.655, 19.275], [4.08, 5.861, 23.554], [8.086, 2.36, 21.984], [7.909, 2.409, 19.772], [1.421, 0.612, 22.452], [7.426, 6.533, 17.914], [1.511, 7.992, 15.91], [0.044, 4.322, 16.653], [7.955, 5.996, 19.882], [0.307, 9.362, 22.172], [8.081, 5.864, 21.983], [3.11, 0.534, 18.179], [9.611, 5.429, 18.81], [4.923, 1.812, 16.846], [1.416, 7.611, 22.448], [1.228, 3.91, 14.798], [2.612, 9.438, 19.563], [9.296, 7.446, 20.283], [2.79, 0.617, 23.928], [2.793, 1.415, 16.306], [10.483, 7.606, 23.982], [2.974, 2.184, 19.779], [5.226, 7.612, 23.986], [6.762, 7.632, 20.225], [1.189, 1.96, 15.094], [8.044, 0.612, 23.946], [5.386, 0.464, 18.329], [4.081, 2.361, 23.557], [1.757, 0.612, 20.359], [2.829, 5.858, 21.966], [6.951, 9.447, 18.271], [1.417, 4.11, 22.45], [2.835, 9.373, 21.967], [4.764, 1.464, 19.899], [5.561, 9.365, 22.175], [0.224, 7.445, 18.804], [9.932, 9.326, 18.848], [2.786, 4.113, 23.923], [9.338, 2.358, 23.567], [0.301, 5.859, 22.167], [2.164, 5.82, 15.569], [8.041, 7.612, 23.94], [6.672, 4.112, 22.466], [10.483, 4.109, 23.985], [5.324, 4.262, 17.026], [2.834, 2.36, 21.966], [3.927, 4.067, 19.798], [2.787, 7.614, 23.918], [1.934, 2.753, 17.962], [8.242, 9.238, 19.83], [0.135, 8.623, 14.598], [9.335, 5.858, 23.566], [8.11, 6.23, 15.141], [8.04, 4.111, 23.94], [8.09, 9.37, 21.984], [8.417, 2.596, 14.002], [10.487, 0.609, 23.987], [9.35, 0.9, 14.28], [6.676, 0.613, 22.47], [4.884, 5.161, 14.388], [5.56, 2.362, 22.176], [6.671, 7.613, 22.467], [1.712, 7.63, 20.308], [0.546, 3.93, 18.495], [7.34, 0.575, 20.304], [6.593, 2.677, 15.053], [4.591, 2.784, 13.784], [5.982, 8.667, 14.227], [6.452, 6.586, 13.9], [4.896, 9.465, 16.751], [4.037, 0.804, 14.639], [4.803, 6.864, 16.61], [0.093, 7.423, 10.664], [10.02, 9.692, 9.583], [7.098, 4.16, 20.28], [1.874, 8.453, 17.875], [3.201, 3.403, 15.619], [1.441, 4.0, 20.318], [4.035, 5.272, 15.999], [4.55, 9.221, 19.326], [9.737, 2.72, 19.148], [6.943, 2.032, 18.018], [0.436, 10.358, 14.018], [3.015, 5.623, 19.906], [1.476, 5.525, 11.944], [10.289, 7.047, 16.828], [8.762, 5.598, 16.703], [4.492, 9.429, 14.922], [1.765, 10.131, 15.674]]}, "structure_after_r2SCAN": {"cell_angstrom": [10.5, 10.5, 29.0], "elements": "O O O Si O Si O Si O O O Si Si O Si O Si O O Si O O O Si Si O O O Si Si O Si O Si O Si O Si O Si O O Si O Si O O O O Si O O O O O O O O O O Si O Si O Si O O O O O Si O Hf Hf O Hf O O O O O O Hf O Hf Hf O Hf O Hf O O O O O Hf Hf Hf O O Hf O Hf O O O O Hf Hf O O O Hf O O O Hf O O Hf O O O Hf O O O O O O Hf O Hf O O O Hf O O Hf O O Hf O Nb O O Lu O Lu O O O O O O O O O Nb O O O Nb Nb O O Nb Nb O", "tags": "11101001101000111110100100000011100101010110010010110101001111001000111022211212212212111122111211121212112121212212112221222121211121221212122111111111111111111111111111", "positions_angstrom": [[2.396, 6.058, 9.705], [5.126, 1.734, 11.702], [4.639, 0.262, 9.588], [3.048, 6.274, 8.243], [5.782, 5.804, 9.585], [3.704, 4.766, 5.778], [3.866, 1.414, 7.288], [5.154, 0.273, 11.119], [10.169, 9.517, 12.208], [5.513, 8.206, 5.163], [6.683, 4.992, 12.179], [8.765, 9.824, 6.096], [5.03, 0.634, 8.105], [2.208, 0.648, 5.339], [2.552, 9.482, 11.471], [6.55, 9.998, 11.449], [5.636, 7.196, 8.747], [2.37, 7.89, 11.704], [8.414, 1.59, 9.657], [8.962, 6.721, 6.287], [4.179, 4.881, 11.401], [8.94, 5.704, 7.566], [10.147, 10.12, 5.251], [1.585, 6.686, 10.972], [7.987, 1.631, 8.082], [7.657, 6.452, 5.316], [0.04, 3.918, 8.724], [5.44, 9.821, 7.213], [5.764, 9.775, 5.606], [8.961, 4.293, 8.363], [4.122, 9.699, 11.796], [6.746, 8.448, 11.045], [0.86, 1.396, 8.968], [3.611, 1.467, 5.688], [2.461, 5.691, 5.175], [6.377, 2.388, 16.432], [8.666, 0.412, 7.285], [8.667, 2.788, 10.741], [1.766, 6.825, 7.421], [0.87, 10.267, 8.928], [6.324, 6.992, 7.36], [8.272, 4.149, 9.855], [2.699, 4.217, 11.546], [6.371, 1.542, 8.155], [6.106, 6.777, 5.755], [3.445, 7.742, 14.372], [8.414, 3.063, 7.433], [5.112, 5.533, 5.352], [2.065, 9.809, 9.96], [1.471, 6.856, 5.812], [6.348, 8.409, 9.488], [8.293, 8.071, 11.174], [4.819, 0.511, 5.011], [8.193, 3.378, 16.106], [8.879, 8.308, 6.692], [2.708, 3.299, 12.892], [3.632, 4.993, 7.398], [3.628, 3.132, 5.365], [1.924, -0.057, 12.627], [10.286, 2.757, 11.007], [9.791, 8.647, 10.913], [5.791, 7.247, 11.726], [1.202, 9.896, 5.758], [1.726, 8.403, 5.278], [5.625, 5.614, 11.183], [1.096, 9.805, 7.362], [4.09, 7.516, 8.441], [7.354, 10.024, 5.279], [8.022, 2.544, 12.192], [2.219, 3.338, 10.259], [0.766, 2.84, 9.71], [10.402, 6.494, 5.545], [4.328, 8.747, 23.182], [9.585, 8.742, 23.194], [5.475, -0.006, 23.616], [5.934, 7.279, 17.743], [1.962, 5.056, 18.138], [0.548, 1.742, 21.798], [10.056, 3.724, 14.026], [5.8, 5.246, 21.797], [5.471, 3.496, 23.612], [4.529, 6.004, 18.599], [4.324, 5.243, 23.182], [8.331, 1.742, 21.611], [8.105, 1.797, 19.423], [1.666, -0.006, 22.08], [7.711, 5.904, 17.523], [1.737, 7.596, 15.534], [0.372, 3.762, 16.409], [8.198, 5.378, 19.498], [0.551, 8.743, 21.799], [8.326, 5.245, 21.611], [3.36, -0.056, 17.896], [9.855, 4.826, 18.453], [5.05, 1.322, 16.686], [1.661, 6.992, 22.076], [1.453, 3.541, 14.569], [2.883, 8.843, 19.197], [9.542, 6.83, 19.91], [3.035, -0.002, 23.555], [2.975, 0.957, 16.064], [10.728, 6.988, 23.61], [3.224, 1.568, 19.45], [5.47, 6.994, 23.613], [6.999, 7.009, 19.822], [1.399, 1.555, 14.832], [8.289, -0.006, 23.573], [5.633, -0.141, 18.028], [4.325, 1.743, 23.184], [1.987, -0.001, 20.008], [3.074, 5.24, 21.593], [7.23, 8.842, 17.87], [1.662, 3.492, 22.077], [3.08, 8.754, 21.594], [5.005, 0.818, 19.616], [5.806, 8.746, 21.803], [0.485, 6.836, 18.436], [10.172, 8.704, 18.465], [3.031, 3.495, 23.55], [9.583, 1.739, 23.194], [0.546, 5.241, 21.794], [2.461, 5.435, 15.33], [8.285, 6.994, 23.568], [6.916, 3.494, 22.093], [10.728, 3.49, 23.612], [5.617, 3.793, 16.789], [3.078, 1.741, 21.594], [4.168, 3.47, 19.465], [3.032, 6.996, 23.545], [2.139, 2.139, 17.691], [8.493, 8.616, 19.451], [0.283, 8.344, 14.413], [9.58, 5.24, 23.193], [8.307, 5.894, 14.826], [8.285, 3.493, 23.567], [8.335, 8.751, 21.612], [8.569, 2.419, 14.08], [10.732, -0.009, 23.614], [9.474, 0.695, 14.269], [6.92, -0.005, 22.097], [5.034, 4.627, 14.144], [5.805, 1.744, 21.804], [6.915, 6.995, 22.094], [1.985, 7.001, 19.936], [0.734, 3.318, 18.212], [7.538, -0.054, 19.902], [6.588, 2.13, 14.796], [4.732, 2.456, 13.551], [6.247, 8.488, 13.953], [6.497, 6.324, 13.848], [5.103, 8.967, 16.437], [4.228, 0.457, 14.398], [5.402, 6.398, 15.964], [0.117, 7.248, 10.669], [10.04, 9.543, 9.556], [7.329, 3.554, 19.92], [2.112, 7.88, 17.523], [3.412, 3.003, 15.448], [1.692, 3.41, 19.981], [4.283, 4.816, 15.776], [4.819, 8.579, 18.962], [9.925, 2.093, 18.828], [7.19, 1.527, 17.636], [0.525, 10.14, 13.894], [3.265, 5.034, 19.513], [1.606, 5.381, 11.946], [10.552, 6.464, 16.445], [9.054, 5.096, 16.247], [4.682, 9.094, 14.602], [2.038, 9.712, 15.446]]}, "run_times": ["melt and quench of 2 cells with the learned potential PET-MAD, 64 runs (170 atoms): 2,197 to 5,024 s each on 4 vCPUs (AMD EPYC, Intel Xeon).", "r²SCAN relaxation, 128 runs (170 atoms): 110 to 1,292 s each on 16 vCPUs (AMD EPYC, Intel Xeon).", "HSE06 single point, 4 runs (170 atoms): 473 to 808 s each on 16 vCPUs (AMD EPYC, Intel Xeon)."]}